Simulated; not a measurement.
{"formula": "La2Rh3Ge5", "space_group": "Ibam", "property": "relaxed structure and formation energy", "method": {"name": "r²SCAN", "program": "dft", "known_error": "On alloys and other crystals with few anions or none in our tests, it missed measured formation enthalpies by 0.05 eV per atom and volumes by 1.5% on average. Its competing phases and elements may have used one too. Put on one zero, their energies agreed within 0.13 meV per atom in nine of ten, but about one magnetic run in fifty ended in another state."}, "notes": ["A learned potential took the relaxation's first steps, and DFT finished it. No distortion of lower symmetry was looked for, except any that an order of spins or orbitals brings, so the crystal may be unstable against one.", "The hull is built from a list of measured and predicted phases of these elements, in the same method. Most of those were relaxed by a learned potential and then loosely by DFT, which in a few left the potential's cell as it was.", "In our tests the cohesive energies of 22 transition metals missed by 0.4 eV per atom on average, and a compound carries its elements' errors in proportion.", "The states at the Fermi level are averaged over about 0.1 eV.", "A label such as Rh1 counts that element's sites, in the structure's order.", "The formation energy is relative to double hcp La, fcc Rh and diamond Ge.", "Our list of phases has no other structure of this formula, so none was compared."], "caution": "Some of these results are doubtful; see the notes after them.", "values": {"formation_energy_eV_per_atom": -0.889, "energy_above_hull_meV_per_atom": 0, "cohesive_energy_eV_per_atom": 5.25, "band_gap_eV": 0.0, "states_at_fermi_level_per_eV_per_atom": 0.46, "unenhanced_sommerfeld_coefficient_mJ_per_K2_per_mol_of_atoms": 1.08, "density_g_per_cm3": 8.36, "volume_Å3_per_atom": 18.86, "magnetic_order": "antiferromagnetic", "kind_of_order_is_decided_in_this_method": false, "net_moment_μB_per_formula_unit": 0.0, "dimensions_of_bonding": 3, "is_polar": false, "nearest_neighbours_Å": {"Rh–Ge": 2.45, "La–Ge": 3.06}, "neighbours": {"La": "10 Ge at 3.06 to 3.34 Å and 7 Rh at 3.22 to 3.54 Å", "Rh1": "6 Ge (4 at 2.52 and 2 at 2.75 Å), 2 Rh at 3.05 Å and 4 La at 3.51 Å", "Rh2": "5 Ge (1 at 2.45, 2 at 2.49 and 2 at 2.54 Å) and 5 La at 3.22 to 3.54 Å", "Ge1": "4 Rh at 2.54 Å, 2 Ge at 3.05 Å and 4 La at 3.24 Å", "Ge2": "3 Rh (2 at 2.49 and 1 at 2.75 Å), 2 Ge at 2.67 Å and 4 La (2 at 3.30 and 2 at 3.32 Å) [2 more Ge at 3.05 Å]", "Ge3": "3 Rh (1 at 2.45 and 2 at 2.52 Å), 2 Ge at 2.67 Å and 4 La (1 at 3.06, 2 at 3.28 and 1 at 3.34 Å)"}, "lowest_mixture_of_other_formulas": [{"formula": "LaRhGe3", "space_group": "I4mm", "share_of_atoms": 0.5, "formation_energy_eV_per_atom": -0.799, "structure_is_from": "the Materials Project"}, {"formula": "LaRh2Ge2", "space_group": "I4/mmm", "share_of_atoms": 0.5, "formation_energy_eV_per_atom": -0.967, "structure_is_from": "the Materials Project"}], "energy_above_that_mixture_meV_per_atom": -6}, "structure": {"cell": {"a": 10.168, "b": 12.177, "c": 6.091}, "sites": [["La", "8j", 0.232, 0.3679, 0], ["Rh", "4a", 0, 0, 0.25], ["Rh", "8j", 0.1085, 0.6397, 0], ["Ge", "4b", 0.5, 0, 0.25], ["Ge", "8g", 0, 0.2258, 0.25], ["Ge", "8j", 0.1553, 0.1013, 0]], "relaxed_in": "r²SCAN", "before_relaxation": {"source": "a calculated one from the Materials Project", "space_group": "Ibam", "cell": {"a": 10.169, "b": 12.165, "c": 6.097}, "sites": [["La", "8j", 0.2317, 0.3679, 0], ["Rh", "4a", 0, 0, 0.25], ["Rh", "8j", 0.1084, 0.64, 0], ["Ge", "4b", 0.5, 0, 0.25], ["Ge", "8g", 0, 0.2257, 0.25], ["Ge", "8j", 0.1554, 0.1014, 0]]}}, "measured": ["The measured Sommerfeld coefficient is about 20 mJ/K² per mole of formula units, by relaxation calorimetry, on a polycrystal (Anand et al., arXiv:0808.2896, 2008)."], "notes_on_the_results": {"notes": ["The relaxed crystal is itself among the listed phases, one from the Materials Project, and the Materials Project or the COD lists a sample in its space group.", "The magnetic order is undecided, since the lowest states are too close to rank with confidence. Only some starts reach its moments, and DFT often gives such a metal moments that the real one lacks, so this one's may not be real."]}, "run_times": {"relaxation_and_ground_state": ["r²SCAN single point (20 atoms, 32 k-points, spin-polarised): 42 s on 4 vCPUs (AMD EPYC).", "r²SCAN single point, 16 runs: from 6 s (20 atoms, 144 k-points, light settings) to 3.8 min (40 atoms, 72 k-points, spin-polarised, light settings) on 16 vCPUs (AMD EPYC), summing to 18 min.", "r²SCAN relaxation, 2 runs (4 steps): 16 s (20 atoms, 96 k-points) and 2.1 min (40 atoms, 128 k-points, spin-polarised) on 16 vCPUs (AMD EPYC).", "r²SCAN single point with band energies (40 atoms, 128 k-points, bands at 146 k-points, spin-polarised): 4.8 min on 16 vCPUs (AMD EPYC).", "Together these used 6.7 vCPU-hours."]}}